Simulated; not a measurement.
{"property": "capture of carriers at a defect's level", "host": "4H-SiC", "formula": "SiC", "space_group": "P6_3mc", "defect": "an interstitial Pt", "symbol": "Pt_i", "level": "(0/-1)", "series": ["Capture at the levels of Pt_i in 4H-SiC", "Capture at the (0/-1) level of Pt_i in 4H-SiC, alone and with a neighbouring defect", "Capture at the (0/-1) level of interstitials in 4H-SiC", "Capture at the (0/-1) level of interstitial Pt, in several hosts"], "method": "Every value is calculated by DFT, and not measured, in our plane-wave PAW DFT code. Each is under its method's name: the screened hybrid HSE06; DD-r²SCAN, which is r²SCAN with a share of 1/ε∞ = 0.151 of unscreened exact exchange; the middle-range hybrid HISS; or plain r²SCAN, whose gap is too narrow. The cell has 160 sites, on r²SCAN's lattice, with a shifted 2×2×2 k-mesh and smooth cutoffs centred on 390 eV (HSE06 and HISS) and 570 eV (DD-r²SCAN and r²SCAN). Each charge's start came from a search of many sites, shapes and spins in r²SCAN and HSE06. HSE06 relaxed those starts. To find two states that a downhill path joins, one charge's structure is then given the other charge and relaxed. Each method relaxed both states at those spins, and followed each along the line through the minima, with closed shells kept unpolarised. Lower electronic states were searched for at both minima's structures, and not at the other points. The points take a looser SCF tolerance than the default, which moved a test's energy by under 0.2 meV. Where the carrier leaves its orbital on the defect, the difference of the two curves is extended as a straight line. Levels have Kumagai and Oba's correction (Phys. Rev. B 89, 195205), and count from that method's own band edges. The ions beyond the cell are added, as a second vibration that a point charge displaces, to the relaxation energies, Huang–Rhys factors, light, barriers and cross-sections. Cross-sections follow Alkauskas, Yan and Van de Walle (Phys. Rev. B 90, 075202), on each method's anharmonic curves. All take HSE06's electron–phonon coupling with the bands within 26 meV of the edge, uncorrected for the cell's charge, and a point charge's Sommerfeld factor at HSE06's harmonic mean mass. That analysis is by our own code. There is no spin–orbit coupling, dispersion term, vibrational entropy or narrowing of the gap by vibrations.", "lab_check": {"result": "This kind missed most of the marks that were set before it was compared with measurements. Only its levels passed. The figures are HSE06's, mostly for Si, Ge and GaN, and no gate oxide or silicon nitride was checked.", "levels": "Passed in HSE06 and DD-r²SCAN, and missed in the other two. 55 of 57 were found, and missed by 0.13 eV on average (10% of the gap), and by up to 0.67. DD-r²SCAN's missed by 0.13, HISS's by 0.18 and r²SCAN's by 0.28. Differences within a host missed by 0.14 eV, which is 90% of their mean size, though those over 0.2 eV had the right sign in 93% of pairs. The only three in oxides (Ga₂O₃ and ZnO) were all about 0.4 eV too shallow (34 to 71% of their depth). HSE06's gaps of GaN and AlN are 8% too narrow, and the other hybrids' 5 to 16% too wide. Oxides' gaps may be further off.", "relaxation_energies": "Missed. 20 were too large by 0.17 eV on average (53% of the measured mean), as an offset and not a factor, and the other hybrids' were larger still. In GaN about 0.07 eV of that comes from how the measured ones are defined. Changes within a host were good to 28%, and those over 0.1 eV had the right sign in 96% of pairs. Ten phonon energies were 37% too low, largely as they leave out the ions beyond the cell.", "light": "Missed. All 16 energies were too low, by 0.45 eV on average (17%; DD-r²SCAN's missed by 12% and HISS's by 11%) and by up to 1.3 in ZnO, though changes over 0.2 eV within a host all had the right sign. Ten widths in GaN were within 11% on average, but their order was unreliable.", "cross_sections": "Missed badly. 30 of 44 got a value. The 16 that release under three times their relaxation energy were off by a median factor of 10, and by up to 10⁵. The other 14 were off by a median factor of about 6,000, and by up to 10¹⁰ or more, nearly all too low, as were all 7 at attractive centres.", "barriers": "Missed. The cross-sections' own had a value for only 11, which missed by 0.02 eV on average, or as much as their size. Of the 16 classical barriers on the curves, 8 were under 0.1 eV, and the rest were 0.12 to 2.3 eV. So a high barrier or a small cross-section here doesn't show that the real capture is slow."}, "known_error": "A random sample, of 69 levels of 25 defects, was repeated in HSE06 in a cell about twice as large, at one k-point. In gaps over 2 eV the levels moved by 0.3% of the gap on average, the relaxation energies by 1.5% of their mean and the barriers by 5% of theirs. In narrower gaps those were 1.3%, 7% and 27%, the last mostly in a few cases. Cross-sections typically moved under twofold, but at worst by over 10⁵ (in Ge). By the later, fuller set of those repeats, about one in nine distances between the minima, and one in seven Huang–Rhys factors, moved by 10% or more. Searching 26 crossings in all coordinates changed their barriers by about 20% of their mean, and lowered 5 by over 0.1 eV. In a small cell, VASP's HSE06 repeated 172 sums of the two relaxation energies to 0.3% of their mean in the wider gaps, and to 0.5% in the narrower. In one more it ended in another electronic state, and was 55% higher. A barrier that rests on an extended curve is rough. Searching 47 defects again, with three times the random moves, found a state that was over 0.1 eV lower at 5 of their 154 stable charges (3%), all in oxides.", "definitions": "Q is the mass-weighted distance along the straight line from the higher charge's minimum (x = 0) to the lower's (x = 1). A charge's relaxation energy is its energy at the other's structure above its own minimum. Its phonon energy is from the cell's curvature along Q about that minimum, and its Huang–Rhys factor counts the phonons in its relaxation. A barrier on the curves is the least classical energy at which the two states meet, with the carrier at its band's edge. Tunnelling or a crossing off the line can make a real activation energy far lower, and a repulsive centre's field adds to it. Marcus's is (released − λ)²/4λ, for the mean relaxation energy λ, where the two are within twofold. A capture is inverted if it releases more than the final charge's relaxation energy. Light's energies are vertical ones, between the level and that band's edge. They're given where they lie in the gap and both charges keep the carrier on the defect, and don't show that it glows. A width is at half height, for a Gaussian. It takes one vibration along the line for all those in the cell, and so is narrower than they would give wherever soft and stiff ones both take part. A cross-section is for direct capture by many phonons alone, into one final structure, and is the coefficient over √(3kT/m), with the density-of-states mass. It leaves out capture through excited or hydrogen-like states, other vibrations, Auger capture and light, so a real one can be far larger. The carrier is taken to be in its band, though many oxides trap holes by themselves. A host's atom between the sites, with an empty site beside it, has sometimes just swung aside by about 1 Å, with its bonds whole. A small v is a vacancy.", "notes_with_values_in_HSE06_unless_they_name_another_method": ["Some of these results are doubtful; see the notes after them."], "band_gap_eV": {"HSE06": 3.14, "DD-r²SCAN": 3.5, "HISS": 3.68, "r²SCAN": 2.61}, "level_above_valence_band_eV": {"HSE06": 2.83, "DD-r²SCAN": 2.89, "HISS": 3.18, "r²SCAN": 2.33}, "distance_between_the_minima_u½Å": {"HSE06": 2.83, "DD-r²SCAN": 2.91, "HISS": 3.0, "r²SCAN": 2.81}, "longest_move_of_an_atom_Å": {"HSE06": 0.31, "DD-r²SCAN": 0.32, "HISS": 0.34, "r²SCAN": 0.31}, "part_of_each_relaxation_energy_from_ions_beyond_the_cell_eV": 0.09, "states": [{"charge": 0, "net_spin_μB": 0, "structure_in_HSE06": "One Pt lies between the sites, with 3 C at 2.00 to 2.21 Å and 5 Si at 2.12 to 2.60 Å. Of the host's other atoms, these have drawn apart: Si–C from 1.88 to 3.02 Å.", "relaxation_energy_eV": {"HSE06": 0.74, "DD-r²SCAN": 0.77, "HISS": 0.86, "r²SCAN": 0.67}, "phonon_energy_meV": {"HSE06": 28, "DD-r²SCAN": 28, "HISS": 30, "r²SCAN": 27}, "Huang_Rhys_factor": {"HSE06": 24.0, "DD-r²SCAN": 25.0, "HISS": 27.0, "r²SCAN": 22.0}}, {"charge": -1, "net_spin_μB": 1, "structure_in_HSE06": "One Pt lies between the sites, with 3 C at 2.01 to 2.31 Å and 5 Si at 2.13 to 2.59 Å. Of the host's other atoms, these have drawn together: Si–Si from 3.08 to 2.57 Å and Si–Si from 3.08 to 2.54 Å. Of the host's other atoms, these have drawn apart: Si–C from 1.88 to 3.16 Å.", "relaxation_is_a_rough_one_from_an_extended_curve_in": "HSE06, DD-r²SCAN, HISS and r²SCAN", "relaxation_energy_eV": {"HSE06": 0.65, "DD-r²SCAN": 0.75, "HISS": 0.8, "r²SCAN": 0.63}, "phonon_energy_meV": {"HSE06": 29, "DD-r²SCAN": 30, "HISS": 31, "r²SCAN": 29}, "Huang_Rhys_factor": {"HSE06": 20.0, "DD-r²SCAN": 23.0, "HISS": 24.0, "r²SCAN": 20.0}}], "electron_capture": {"reaction": "Pt_i(0) + e⁻ → Pt_i(-1)", "centre": "neutral", "energy_released_eV": {"HSE06": 0.31, "DD-r²SCAN": 0.61, "HISS": 0.5, "r²SCAN": 0.28}, "barrier_rests_on_an_extended_curve_in": "DD-r²SCAN and HISS", "barrier_on_the_curves_eV": {"HSE06": 0.06, "DD-r²SCAN": 0.01, "HISS": 0.04, "r²SCAN": 0.06}, "Marcus's_barrier_eV": {"HSE06": 0.05, "DD-r²SCAN": 0.01, "HISS": 0.03, "r²SCAN": 0.05}, "absorbed_light_that_frees_the_carrier_eV": {"HSE06": 1.05, "DD-r²SCAN": 1.38, "HISS": 1.36, "r²SCAN": 0.96}, "direct_multiphonon_cross_section_at_300_K_cm²": {"HSE06": 4.7e-15, "DD-r²SCAN": 3.5e-14, "HISS": 1.2e-14, "r²SCAN": 3.9e-15}, "its_range_among_the_hybrids_in_decades": 0.9, "in_HSE06": {"coupling_eV_per_u½Å": 0.06, "coupling_taken_at": "Pt_i(-1)", "Sommerfeld_factor_at_300_K": 1.0, "coefficient_at_300_K_cm³_per_s": 9.3e-08, "cross_section_cm²": {"150 K": 2.9e-15, "450 K": 5.5e-15}, "its_activation_energy_near_300_K_eV": 0.01}}, "hole_capture": {"reaction": "Pt_i(-1) + h⁺ → Pt_i(0)", "centre": "attractive", "energy_released_eV": {"HSE06": 2.83, "DD-r²SCAN": 2.89, "HISS": 3.18, "r²SCAN": 2.33}, "barrier_on_the_curves_eV": {"HSE06": "over 2.5", "DD-r²SCAN": "over 2.5", "HISS": "over 2.5", "r²SCAN": "over 2.5"}, "Marcus's_barrier_eV": {"HSE06": 1.64, "DD-r²SCAN": 1.49, "HISS": 1.67, "r²SCAN": 1.07}, "emitted_light_eV": {"HSE06": 2.09, "DD-r²SCAN": 2.12, "HISS": 2.32, "r²SCAN": 1.65}, "its_width_at_0_K_eV": {"HSE06": 0.38, "DD-r²SCAN": 0.38, "HISS": 0.39, "r²SCAN": 0.36}, "doubts_on_the_cross_section": "In HSE06 the capture releases over three times its relaxation energy, where one vibration gives far too little, and other routes usually take over. An attractive centre often captures much faster through its hydrogen-like states.", "direct_multiphonon_cross_section_at_300_K_cm²": {"HSE06": "under 1e-24", "DD-r²SCAN": "under 1e-24", "HISS": "under 1e-24", "r²SCAN": 2.8e-24}, "in_HSE06": {"coupling_eV_per_u½Å": 0.031, "coupling_taken_at": "Pt_i(-1)", "Sommerfeld_factor_at_300_K": 13.0}}, "agreement_between_methods": {"the_level_lies": {"in the gap's upper half": "HSE06, DD-r²SCAN, HISS and r²SCAN"}, "the_lower_barrier_on_the_curves_is": {"the electron's": "HSE06, DD-r²SCAN, HISS and r²SCAN"}, "the_electron's_capture_is": {"not inverted": "HSE06, DD-r²SCAN, HISS and r²SCAN"}, "the_hole's_capture_is": {"inverted": "HSE06, DD-r²SCAN, HISS and r²SCAN"}, "range_of_λ_among_the_hybrids_as_percent_of_its_mean": 17}, "atoms_in_HSE06": {"orbital_that_takes_the_carrier": "By Löwdin's projections at x = 0.5 and one k-point, which can make like atoms differ, it has 26% on Si1 (mostly p) and 9% on C2 (mostly p), and 14% on the half of the atoms that is furthest from the defect.", "bonds_and_near_distances_that_change_most_Å_from_0_to_-1": ["Si1–C2 2.049 → 2.404", "Si3–C2 2.112 → 1.906", "Si1–Si5 2.756 → 2.573", "Si1–Si6 2.689 → 2.535", "C3–Pt1 2.208 → 2.307", "Si4–C2 1.924 → 1.859"], "columns": "atom | place at x = 0, in Å from the defect's middle | move to x = 1, in Å | moments at x = 0 and 1, in μB | Bader charges likewise", "nearest_atoms": ["Pt1 | 0.00 0.00 0.00 | 0.04 0.14 0.06 | 0.00 0.01 | -1.02 -1.00", "C1 | -1.96 0.35 -0.10 | 0.01 0.01 0.00 | 0.00 0.02 | -2.36 -2.45", "C2 | 1.89 0.69 0.04 | 0.15 -0.26 -0.10 | 0.00 0.08 | -2.43 -2.39", "Si1 | 0.44 1.88 0.88 | 0.09 0.11 0.11 | 0.00 0.26 | 2.69 2.21", "C3 | 0.08 -2.21 0.03 | 0.00 0.04 -0.01 | 0.00 0.00 | -2.59 -2.66", "Si2 | -1.68 -1.33 0.73 | 0.04 0.03 -0.03 | 0.00 0.00 | 2.84 2.85", "Si3 | 1.73 -1.29 0.75 | 0.03 0.01 -0.04 | 0.00 0.01 | 2.78 2.85", "Si4 | 1.68 0.64 -1.87 | 0.02 -0.07 -0.01 | 0.00 0.01 | 2.83 2.85", "C4 | 0.13 3.44 0.05 | -0.03 0.03 -0.01 | 0.00 0.05 | -2.90 -2.93", "Si5 | 1.70 2.42 3.27 | -0.01 -0.01 -0.02 | 0.00 0.06 | 2.86 2.85", "Si6 | 1.70 4.25 0.68 | -0.01 -0.03 0.00 | 0.00 0.06 | 2.87 2.86"]}, "curves_in_HSE06": {"columns": "x | Q in u½Å | the cell's energy in eV above its own minimum, of Pt_i(0) | of Pt_i(-1). Brackets mark a point that the curve leaves out, as one charge's electrons are changing their state there or before it, and a dash one that wasn't obtained.", "points": ["-1.45 | -4.10 | 2.642 | –", "-1.14 | -3.22 | 1.446 | –", "-0.81 | -2.29 | 0.650 | –", "-0.45 | -1.27 | 0.175 | (0.813)", "0.00 | 0.00 | 0.000 | (0.519)", "0.25 | 0.71 | 0.044 | 0.340", "0.50 | 1.41 | 0.169 | 0.171", "0.75 | 2.12 | 0.371 | 0.047", "1.00 | 2.83 | 0.651 | 0.000", "1.44 | 4.08 | 1.359 | 0.180", "1.79 | 5.07 | 2.143 | 0.623", "2.16 | 6.11 | 3.195 | 1.413", "2.54 | 7.18 | 4.552 | 2.604"]}, "host_crystal": {"primitive_cell_Å": ["3.0779 0.0000 0.0000", "-1.5390 2.6655 0.0000", "0.0000 0.0000 10.0772"], "supercell_matrix": [[0, 4, 0], [2, -1, -1], [-5, -2, 0]], "nearest_image_Å": 12.3, "means_over_directions_in_r²SCAN": {"optical_permittivity": 6.64, "static_permittivity": 10.0, "mean_longitudinal_optical_phonon_meV": 121}, "masses_of_one_band_and_valley_in_HSE06": {"electron": {"density_of_states": 0.35, "harmonic_mean": 0.34}, "hole": {"density_of_states": 1.6, "harmonic_mean": 0.68}}}, "notes_on_the_results": {"notes_with_values_in_HSE06_unless_they_name_another_method": ["In r²SCAN the bound on the hole's barrier holds only on this straight line. Two parabolas with the mean relaxation energy would cross at under half that height, so a bent path may be far lower."]}, "run_times": ["HSE06 relaxation and search for lower electronic states in our DFT code, 3 runs (161 atoms): 23 to 36 s each on one H100.", "HSE06 in our DFT code: both charges' relaxations, the points of both curves, and the searches for lower electronic states (161 atoms): 148 s on one H100.", "HSE06 relaxation of the perfect supercell, and band edges in the primitive cell, in our DFT code (160 atoms): 12 s on one H200.", "HSE06 electron–phonon couplings with the band edges in our DFT code (161 atoms): 109 s on one H100.", "DD-r²SCAN in our DFT code: both charges' relaxations, the points of both curves, and the searches for lower electronic states (161 atoms): 300 s on one H100.", "DD-r²SCAN relaxation of the perfect supercell, and band edges in the primitive cell, in our DFT code (160 atoms): 17 s on one H200.", "HISS in our DFT code: both charges' relaxations, the points of both curves, and the searches for lower electronic states (161 atoms): 204 s on one H100.", "HISS relaxation of the perfect supercell, and band edges in the primitive cell, in our DFT code (160 atoms): 33 s on one H200.", "r²SCAN in our DFT code: both charges' relaxations, the points of both curves, and the searches for lower electronic states (161 atoms): 1,605 s on 32 vCPUs (AMD EPYC 9755).", "r²SCAN relaxation of the perfect supercell, and band edges in the primitive cell, in our DFT code (160 atoms): 28 s on 32 vCPUs (AMD EPYC)."]}